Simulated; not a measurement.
{"formula": "In9GaBi2", "space_group": "P4/mmm", "property": "electric field gradients and quadrupole couplings", "method": {"name": "r²SCAN", "program": "dft", "known_error": "In our tests on 74 crystals, 83 quadrupole couplings of various elements lay typically 10% from the measured ones, and within 25% four times in five, though small ones can be far off."}, "notes": ["Spin–orbit coupling is left out, which can move the gradients at and beside In and Bi. In our tests it moved some heavy elements' by next to nothing, and Bi's in Bi₂Se₃ by over half."], "caution": "Some of these results are doubtful; see the notes after them.", "structure": {"cell": {"a": 4.948, "c": 13.224}, "sites": [["In", "1a", 0, 0, 0], ["In", "2e", 0, 0.5, 0.5], ["In", "2g", 0, 0, 0.3291], ["In", "4i", 0, 0.5, 0.1538], ["Ga", "1c", 0.5, 0.5, 0], ["Bi", "2h", 0.5, 0.5, 0.3232]], "relaxed_in": "r²SCAN", "starting_structure": "a calculated one from the Alexandria database"}, "values": {"sites": null}, "ground_state": {"method": "r²SCAN", "program": "dft", "energy_above_hull_meV_per_atom": 78, "magnetic_order": "none"}, "notes_on_the_results": {"notes": ["The gradients are for atoms at rest. Vzz is the tensor's principal value of largest size, in 10²¹ V/m², and η its asymmetry. C_Q is the size of eQVzz/h, for ²⁰⁹Bi, which has spin 9/2 and Q = −422 mb (arXiv:2503.19488). A site's number counts its element's sites in the structure's order. None is given as a value, since a gradient at Bi didn't settle.", "The gradient at Bi didn't settle, since its Vzz of about −0.79 changes by 1.59 on a coarser mesh of k-points.", "Vzz at other sites: In1 −1.31, In2 −1.93, In3 −3.35, In4 −1.94, Ga −1.90. Vzz at In2 is unsure, since it changes much with the k-points.", "At another element's site that isn't called unsure, a coarser mesh of k-points may change the gradient by up to a quarter, or by 0.04 × 10²¹ V/m² where it is small."]}, "run_times": {"this_property": ["r²SCAN single point with electric field gradients (12 atoms, 588 k-points, 800 eV cutoff): 40 s on 16 vCPUs (AMD EPYC).", "r²SCAN single point with electric field gradients (12 atoms, 294 k-points, 800 eV cutoff): 66 s on 4 vCPUs (AMD EPYC).", "Together these used 15 vCPU-minutes."]}}